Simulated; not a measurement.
{"formula": "Co2As2O7", "space_group": "P1", "property": "orbital make-up of the electronic states", "method": {"name": "r²SCAN+U (U = 2.3 eV on Co), with Löwdin's projections of the states", "program": "our DFT code", "known_error": "In our tests on eleven compounds of Cr to Ni, VASP's U, which acts on other orbitals than our DFT code's, gave the d states 1 to 9 points more of the valence edge, in one made the lowest empty state another band's, and moved the d states' centre up by up to 0.4 eV and the anion's p down by up to 0.6 in the five where those were compared, while another choice of orbitals often changes a share by 10 to 60% of itself."}, "notes": ["Our DFT code projects the states on free atoms' orbitals, made orthogonal by Löwdin's method, and our own script averages over energy, so counts and shares are approximate.", "A shell's centre is the mean energy of the middle 80% of its filled states, over all its element's atoms, and its marks are the means around their 10% and 90% points. Its count includes its share of the bonds, so a formally empty shell has one too.", "What a shell has below the lowest energy that is counted, as in the 2s bands of N, O and F, is left out, so its count can be short.", "Energies are from the valence-band top, and states are counted down to −12 eV, or −17 for As 4s. A shell may have gaps between its marks, so its centre is a mean and needn't be a level. Weight in a distant band can pull a mark far out, and the centre too.", "The U lowers the filled states of the shell that it acts on and raises the empty ones, so these figures depend on its size.", "The shares of the highest filled and the lowest empty state are means over any states that are degenerate with them. Those within 0.3 eV can differ, since a flatter band nearby can outweigh that state.", "The remaining notes are on the crystal's structure and ground state.", "The crystal's structure is within 0.1 Å of space group P-1.", "In our tests on oxides, the gap in r²SCAN with a U missed measured ones by 0.5 eV on average, and was about as often too wide as too narrow.", "r²SCAN+U can choose the wrong magnetic order, or give one to a crystal that really has none."], "caution": "Some of these results are doubtful; see the notes after them.", "structure": {"cell": {"a": 6.548, "b": 6.721, "c": 6.724, "alpha": 78.94, "beta": 70.34, "gamma": 70.32}, "sites": [["Co", "1a", 0, 0, 0], ["Co", "1a", 0.0049, 0.6166, 0.3827], ["Co", "1a", 0.5, 0.5014, 0.4991], ["Co", "1a", 0.5081, 0.1153, 0.8823], ["As", "1a", 0.0416, 0.5021, 0.8949], ["As", "1a", 0.4775, 0.6001, 0.9869], ["As", "1a", 0.5199, 0.0171, 0.3961], ["As", "1a", 0.9573, 0.1159, 0.4892], ["O", "1a", 0.0144, 0.6755, 0.0595], ["O", "1a", 0.1292, 0.5782, 0.6345], ["O", "1a", 0.1432, 0.2421, 0.9674], ["O", "1a", 0.2313, 0.1154, 0.463], ["O", "1a", 0.3708, 0.5368, 0.2468], ["O", "1a", 0.3862, 0.8592, 0.9157], ["O", "1a", 0.4457, 0.4493, 0.8316], ["O", "1a", 0.5613, 0.165, 0.5475], ["O", "1a", 0.6125, 0.7577, 0.4642], ["O", "1a", 0.6276, 0.0769, 0.1359], ["O", "1a", 0.7661, 0.5044, 0.9287], ["O", "1a", 0.8574, 0.3767, 0.4186], ["O", "1a", 0.8692, 0.0427, 0.7507], ["O", "1a", 0.991, 0.9415, 0.3229]], "relaxed_in": "r²SCAN+U (U = 2.3 eV on Co)", "starting_structure": "a calculated one from the Materials Project"}, "values": {"filled_shells": {"Co 3d": {"electrons_per_atom": 7.2, "centre_eV": -2.37, "lower_mark_eV": -5.0, "upper_mark_eV": -0.2}, "As 4s": {"electrons_per_atom": 0.5, "centre_eV": -9.56, "lower_mark_eV": -11.0, "upper_mark_eV": -5.6}, "As 4p": {"electrons_per_atom": 1.2, "centre_eV": -5.79, "lower_mark_eV": -8.2, "upper_mark_eV": -2.9}, "O 2p": {"electrons_per_atom": 5.1, "centre_eV": -3.4, "lower_mark_eV": -7.1, "upper_mark_eV": -1.1}}, "shares_within_0.3_eV_of_the_valence_band_top_percent": {"Co 3d": 72, "O 2p": 25, "As 4p": 1, "the rest": 2}, "shares_within_0.3_eV_of_the_conduction_band_bottom_percent": {"As 4s": 27, "O 2p": 17, "Co 3d": 2, "As 4p": 1, "the rest": 53}, "shares_of_the_highest_filled_state_percent": {"Co 3d": 70, "O 2p": 28, "the rest": 2}, "shares_of_the_lowest_empty_state_percent": {"As 4s": 27, "O 2p": 14, "As 4p": 1, "the rest": 58}}, "ground_state": {"method": "r²SCAN+U", "program": "our DFT code", "energy_above_hull_meV_per_atom": 20, "magnetic_order": "antiferromagnetic"}, "notes_on_the_results": {"notes": ["The rest of the states lies in shells that aren't named, such as most elements' outer s, or in no orbital, as between the atoms. At the conduction-band bottom it is so large that the named shells are a poor description. Most metals' empty p shells aren't projected on, so their neighbours' counts and shares take in part of that weight.", "The remaining notes are on the crystal's structure and ground state.", "Another structure of this formula, a measured one (COD 2104872) in space group P-1 too but with its atoms arranged differently, lies 6 meV per atom below the crystal.", "The electrons with a U may settle in several states, and this is the lowest that a search found in this cell."]}, "run_times": {"this_property": ["Our DFT code, r²SCAN+U single point with density of states (44 atoms, 36 k-points, 378-point k-mesh for the density of states, spin-polarised): 30 min on 16 vCPUs (Intel Xeon)."]}}